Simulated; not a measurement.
{"formula": "FeH2C8O8F12", "space_group": "P-1", "property": "effective masses", "method": {"name": "r²SCAN+U+rVV10 without spin–orbit coupling or phonons, as the bare bands' conductivity masses, averaged over each edge's carriers at 300 K", "program": "The DFT code and BoltzTraP2 26.3.1"}, "notes": ["A carrier's mass is the harmonic mean over directions.", "The distance to the next band is the least at one k-point, among the states within 0.1 eV of the edge.", "A density-of-states mass is that of one band with both spins which would hold as many carriers.", "The moments are held in their order, which a real crystal may have lost at 300 K. Another order, even of nearly the same energy, can halve or double a heavy mass.", "Values are capped at 50 mₑ. A heavier mass is only rough, and the interpolation's noise can make it far too light.", "These masses can depend strongly on the U, and with the same U two codes differed by a quarter in one of our tests. Real carriers in such a crystal may hop as small polarons, which are left out.", "Coordinates of k are in the reciprocal axes of the conventional cell.", "The remaining notes are on the crystal's structure and ground state.", "In our tests on five chlorides and bromides, the gap in r²SCAN with a U was up to 1.5 eV too narrow. We have tested no fluoride, whose gap may be several eV too narrow.", "r²SCAN+U+rVV10 can choose the wrong magnetic order, or give one to a crystal that really has none."], "caution": "Some of these results are doubtful; see the notes after them.", "values": {"electron_mass_mₑ": 45, "electron_masses_by_direction_mₑ": {"at 7° from a": 20, "at 10° from b": "over 50", "at 5° from the normal to the ab plane": "over 50"}, "electron_density_of_states_mass_mₑ": 15, "effective_density_of_conduction_states_at_300_K_per_cm3": 1.4e+21, "conduction_bottom_at": "zone-boundary point k = (0.5, −0.5, 0)", "distance_to_the_next_conduction_band_of_its_spin_eV": 0.0, "distance_to_the_conduction_bottom_of_the_other_spin_eV": 0.01, "hole_mass_mₑ": "over 50", "hole_masses_by_direction_mₑ": {"along a": 31, "at 3° from b": "over 50", "normal to the ab plane": "over 50"}, "hole_density_of_states_mass_mₑ": 11, "effective_density_of_valence_states_at_300_K_per_cm3": 9.3e+20, "valence_top_at": "zone-boundary point k = (0, 0.5, 0)", "distance_to_the_next_valence_band_of_its_spin_eV": 0.04, "distance_to_the_valence_top_of_the_other_spin_eV": 1.39}, "structure": {"cell": {"a": 8.094, "b": 9.44, "c": 10.58, "alpha": 113.6, "beta": 97.06, "gamma": 92.34}, "sites": [["Fe", "2i", 0.254, 0.107, 0.4929], ["H", "2i", 0.1693, 0.1153, 0.2196], ["H", "2i", 0.3177, 0.36, 0.7753], ["C", "2i", -0.0013, 0.5358, 0.7186], ["C", "2i", 0.0765, 0.9896, 0.6938], ["C", "2i", 0.1207, 0.4093, 0.6938], ["C", "2i", 0.1777, 0.0448, 0.842], ["C", "2i", 0.3429, 0.7358, 0.1479], ["C", "2i", 0.3721, 0.245, 0.2935], ["C", "2i", 0.4341, 0.8135, 0.3002], ["C", "2i", 0.4984, 0.3458, 0.2588], ["O", "2i", 0.0772, 0.0495, 0.3142], ["O", "2i", 0.1081, 0.3019, 0.5792], ["O", "2i", 0.1486, -0.0066, 0.5994], ["O", "2i", 0.2492, 0.1791, 0.1923], ["O", "2i", 0.2321, 0.4372, 0.8022], ["O", "2i", 0.3594, 0.9071, 0.3863], ["O", "2i", 0.3964, 0.233, 0.4047], ["O", "2i", 0.4216, 0.226, 0.6768], ["F", "2i", 0.0148, 0.3904, 0.1476], ["F", "2i", 0.0562, 0.6399, 0.673], ["F", "2i", 0.1265, 0.9613, 0.9089], ["F", "2i", 0.1524, 0.526, 0.3547], ["F", "2i", 0.1542, 0.1941, 0.9147], ["F", "2i", 0.2017, 0.6517, 0.1405], ["F", "2i", 0.3008, 0.8453, 0.1026], ["F", "2i", 0.3417, 0.0362, 0.8395], ["F", "2i", 0.4025, 0.5577, 0.6256], ["F", "2i", 0.4202, 0.4294, 0.198], ["F", "2i", 0.4385, 0.6432, 0.0624], ["F", "2i", 0.4064, 0.7457, 0.8289]], "relaxed_in": "r²SCAN+U+rVV10 (U = 2.5 eV on Fe)", "starting_structure": "a measured one from the Crystallography Open Database"}, "ground_state": {"method": "r²SCAN+U+rVV10", "program": "dft", "energy_above_hull_meV_per_atom": 166, "magnetic_order": "ferromagnetic", "kind_of_order_is_decided_in_this_method": false}, "notes_on_the_results": {"notes": ["Electrons, whose edge lies at the zone-boundary point k = (0.5, −0.5, 0): 19.9 mₑ at 7° from a, 95 at 10° from b and 160 at 5° from the normal to the ab plane, with a harmonic mean of 44.8. Their density-of-states mass, that of one band with both spins which would hold as many carriers as all their valleys do, is 14.6 mₑ. At the edge's own wavevector, the next band of its spin lies 0.05 eV higher. Among the states within 0.1 eV of the edge, that vertical distance falls to zero. The other spin's edge lies about 0.01 eV higher.", "Holes, whose edge lies at the zone-boundary point k = (0, 0.5, 0): 31.3 mₑ along a, 2900 at 3° from b and 43000 normal to the ab plane, with a harmonic mean of 93. Their density-of-states mass, that of one band with both spins which would hold as many carriers as all their valleys do, is 11.1 mₑ. At the edge's own wavevector, the next band of its spin lies 0.12 eV lower. Among the states within 0.1 eV of the edge, that vertical distance falls to about 0.04 eV. The other spin's edge lies about 1.39 eV lower.", "HSE06 puts the conduction bottom at zone-boundary point k = (0.5, 0, −0.5), so the electrons' masses may differ from these.", "The remaining notes are on the crystal's structure and ground state.", "The crystal's relaxation moved far from the starting structure.", "Its volume ends 12% smaller than in the measured structure from which it began. The calculation leaves out thermal and zero-point expansion.", "The magnetic order is undecided, since the lowest states are too close to rank with confidence."], "on_the_method": {"known_error": "We have no test on magnets or on bands as narrow as its electrons' and holes', whose masses depend strongly on the functional and the U, and whose real carriers often hop as small polarons."}}, "run_times": {"this_property": ["r²SCAN+U+rVV10 single point with band energies, 7 runs (62 atoms, 64 k-points, spin-polarised): from 54 s (bands at 1 k-point) to 4.5 min (bands at 160 k-points) on 16 vCPUs (AMD EPYC), summing to 20 min.", "BoltzTraP2, band interpolation and Boltzmann transport (62 atoms, 15 bands, 63 irreducible k-points): 6 s on 4 vCPUs (AMD EPYC).", "Together these used 5.3 vCPU-hours."]}}